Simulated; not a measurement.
{"material": "amorphous Sb₃₃Ge₂₆As₁₁Te₃₀", "family": "selector and phase-change alloys", "design": {"base": "Sb", "second": "Te", "second_percent": 30, "third": "As", "third_percent": 11, "fourth": "Ge", "fourth_percent": 26}, "nominal_atomic_percent": {"As": 11.0, "Ge": 26.0, "Sb": 33.0, "Te": 30.0}, "method": "One cell of this glass, which learned potentials quenched from the melt and DFT then relaxed. One cell's values scatter about the glass's. The melts were cooled under a load, which was chosen to bring six trial glasses near their measured densities. So fast a quench leaves more disorder than a real glass has, and the composition may really crystallise or unmix. The cells were relaxed in r²SCAN+rVV10 at one k-point, without spin, first by VASP and then more tightly by our DFT code, which moved this cell's atoms by up to 0.41 Å. The density, the neighbours, the spectrum and HSE06's levels are our DFT code's, of the cells as it left them. The moduli, the formation energy and any dielectric constant are VASP's, of the cells as VASP had left them. A cell counts as relaxed if no force is over 0.15 eV/Å. A learned potential proposes how the ions follow a strain or a field, and directions in which it slides are pinned. That can leave one cell's modulus a fifth too high. The moduli are Voigt's averages, an upper bound. Neighbours are counted within 0.4 Å of the sum of their covalent radii but not across four-membered rings, and their means are over the atoms. The mean bond length averages each kind of bond's median. The formation energy is from the elements' crystals and molecules, whose runs had their own cutoff and k-meshes, with no correction. The electrons' responses are plain r²SCAN's. The spectrum is our DFT code's, of independent electrons on a 2×2×2 mesh, with the empty bands raised by HSE06's shift. Tauc's line is fitted where α is 100,000 to 400,000 per cm. The index is at 1550 nm, from that spectrum alone. The index leaves out the defects' absorption, below the Tauc gap or under 0.25 eV in r²SCAN. A nearly gapless cell's index can be a fifth from the others'. In plain r²SCAN this cell's gap is 0.35 eV at Γ, but 0.03 eV on the spectrum's mesh, so a gap at Γ overstates its band gap.", "check_against_measurements": {"summary": "Against measurements on chalcogenide films and glasses, this method's mean error, and its root-mean-square error in a change, were: density 3% low and 4% (32 cases, and 1 with no value); Young's modulus 14% low and 20% (32 cases); index 7% high and 11% (18 cases); dielectric constant κ 4% high and 24% (8 cases, and 2 with no value); Tauc gap 22% low and 29% (27 cases). Over amorphous materials of all sorts, they were 1% high and 2% for 50 bond lengths, and 1% high and 13% for 53 coordination numbers. Between like materials the Tauc gap did no better than predicting no change. There were too few cases to judge dielectric constant κ. No formation energy or thermal conductivity was compared. The check didn't have our DFT code's relaxation, spectra and levels, so the errors with those are untested.", "properties": {"density": {"bar": "met", "least_change_taken_as_resolved": "10%"}, "Young's modulus": {"bar": "missed, with an error in a change of 20%, against a bar of 13% and 44% for predicting no change", "least_change_taken_as_resolved": "22%"}, "refractive index": {"bar": "missed, with an error in a change of 11%, against a bar of 3.5% and 22% for predicting no change", "least_change_taken_as_resolved": "13%"}, "mean bond length": {"bar": "missed, with an error in a change of 2.7% among films, against a bar of 2% and 22% for predicting no change", "least_change_taken_as_resolved": "4%"}, "mean coordination number": {"bar": "missed, with an error in a change of 13% (15% among films), against a bar of 10% and 69% for predicting no change", "least_change_taken_as_resolved": "17%"}}, "failed": {"Tauc gap, between like materials": "an error in a change of 29%, against a bar of 9% and 24% for predicting no change"}}, "atoms_in_the_cell": {"As": 11, "Ge": 26, "Sb": 33, "Te": 30}, "density_g_per_cm3": 5.813, "youngs_modulus_gpa": null, "mean_coordination": 3.1, "mean_bond_length_angstrom": 2.723, "formation_energy_ev_per_atom": 0.077, "refractive_index": 5.47, "bulk_modulus_gpa": null, "shear_modulus_gpa": null, "hse06_gap_between_levels_at_gamma_ev": 0.475, "failures": ["It gave no response to a field. As VASP had left it, its gap in r²SCAN is under 0.25 eV, which is too narrow for a finite field."], "structure_from_the_learned_potential": {"cubic_cell_side_angstrom": 14.35, "positions_angstrom": {"As": [[13.224, 9.24, 13.468], [5.396, 9.448, 13.596], [0.698, 3.737, 1.378], [4.512, 4.548, 6.482], [4.483, 1.558, 0.695], [11.824, 7.566, 4.489], [4.976, 13.064, 12.594], [6.076, 6.074, 1.14], [1.536, 13.427, 1.671], [7.728, 3.803, 8.069], [0.25, 13.209, 11.883]], "Ge": [[3.654, 0.216, 2.68], [0.46, 13.35, 4.012], [3.509, 0.638, 13.033], [4.527, 11.573, 0.186], [12.568, 5.316, 5.118], [1.228, 9.864, 13.747], [2.298, 11.167, 1.211], [13.093, 11.661, 4.471], [3.812, 11.675, 10.946], [1.529, 11.126, 11.669], [7.283, 13.892, 11.36], [1.267, 0.032, 13.764], [6.939, 0.934, 0.434], [2.167, 4.232, 7.182], [4.782, 2.156, 6.875], [5.788, 5.259, 8.477], [4.585, 5.515, 13.55], [6.228, 8.551, 1.392], [3.969, 9.987, 7.65], [11.244, 0.541, 11.382], [13.715, 7.802, 11.512], [2.262, 11.856, 7.544], [13.467, 3.46, 12.431], [5.27, 4.889, 11.056], [11.067, 12.617, 5.555], [14.225, 1.974, 14.235]], "Sb": [[5.124, 9.474, 10.059], [12.138, 8.72, 6.901], [10.04, 6.726, 1.93], [9.813, 2.317, 6.174], [7.927, 0.157, 6.621], [2.742, 9.953, 3.542], [10.022, 1.581, 13.534], [0.579, 5.705, 12.804], [1.659, 2.609, 3.637], [8.922, 9.973, 3.822], [8.352, 5.108, 0.202], [7.308, 3.886, 4.475], [11.66, 0.314, 7.263], [8.985, 10.398, 11.639], [12.191, 4.453, 7.647], [12.006, 12.646, 12.585], [1.414, 4.789, 9.747], [9.817, 13.786, 9.423], [10.589, 1.647, 3.351], [12.958, 6.943, 0.458], [8.241, 2.836, 1.996], [12.935, 2.184, 10.168], [9.038, 4.474, 10.267], [13.948, 8.255, 2.946], [11.224, 11.324, 10.075], [3.349, 3.935, 0.985], [10.238, 6.435, 8.518], [3.165, 7.898, 13.629], [6.536, 1.531, 8.792], [4.843, 5.107, 3.489], [5.766, 7.442, 5.176], [1.029, 0.508, 9.796], [5.867, 9.994, 3.803]], "Te": [[12.477, 10.574, 2.212], [0.551, 9.506, 9.863], [3.381, 6.757, 10.295], [5.756, 12.744, 2.167], [14.071, 6.554, 8.277], [7.434, 6.595, 11.32], [3.811, 13.439, 9.026], [0.965, 5.164, 4.913], [5.749, 11.436, 6.359], [11.165, 7.559, 10.98], [2.226, 1.59, 6.866], [7.214, 2.227, 12.373], [3.09, 2.421, 11.217], [11.875, 4.186, 2.843], [13.675, 1.261, 4.646], [5.939, 1.108, 4.726], [2.841, 12.806, 5.115], [3.115, 7.912, 6.363], [8.775, 9.222, 0.946], [0.151, 9.939, 5.816], [2.847, 7.434, 2.064], [9.394, 12.888, 3.542], [11.128, 4.176, 13.304], [14.182, 12.747, 8.093], [7.286, 11.211, 9.546], [6.877, 7.578, 7.83], [8.638, 6.626, 4.477], [8.737, 12.696, 13.384], [12.304, 0.522, 0.848], [9.916, 10.591, 6.782]]}}, "structure_relaxed_by_dft": {"cubic_cell_side_angstrom": 14.448, "positions_angstrom": {"As": [[13.181, 9.298, 13.566], [5.423, 9.318, 13.511], [0.797, 3.763, 1.306], [4.272, 4.403, 6.637], [4.578, 1.431, 0.726], [12.022, 7.653, 4.528], [4.983, 13.074, 12.617], [6.203, 6.091, 1.346], [1.61, 13.313, 1.54], [7.619, 3.733, 8.151], [0.304, 13.374, 11.885]], "Ge": [[3.744, 14.384, 2.635], [0.48, 13.785, 3.895], [3.584, 0.602, 13.114], [4.539, 11.443, 14.446], [12.846, 5.405, 5.085], [1.153, 9.845, 13.764], [2.349, 11.062, 1.088], [13.215, 11.995, 4.452], [3.786, 11.754, 10.939], [1.513, 11.219, 11.75], [7.373, 14.019, 11.502], [1.352, 0.0, 13.832], [7.093, 1.026, 0.5], [1.793, 4.053, 7.225], [4.742, 2.0, 6.803], [5.66, 5.161, 8.556], [4.615, 5.472, 13.935], [6.209, 8.565, 1.301], [4.043, 10.195, 7.564], [11.414, 0.606, 11.511], [13.674, 7.896, 11.562], [1.983, 11.718, 7.568], [13.562, 3.45, 12.518], [5.258, 5.126, 11.195], [11.149, 12.691, 5.663], [14.422, 1.965, 14.306]], "Sb": [[5.19, 9.658, 9.976], [12.288, 8.747, 6.958], [10.18, 6.856, 2.041], [9.793, 2.497, 6.268], [8.015, 0.197, 6.655], [2.742, 9.87, 3.483], [10.185, 1.563, 13.714], [0.517, 5.73, 12.727], [1.286, 2.525, 3.635], [8.998, 10.206, 3.672], [8.484, 5.257, 0.309], [7.456, 3.982, 4.649], [11.631, 0.297, 7.409], [9.1, 10.54, 11.746], [12.584, 4.536, 7.691], [12.242, 12.77, 12.658], [1.616, 4.969, 10.132], [9.847, 13.971, 9.632], [10.78, 1.897, 3.454], [12.902, 7.05, 0.539], [8.312, 3.005, 2.083], [13.004, 2.291, 10.224], [9.122, 4.425, 10.234], [13.968, 8.534, 2.847], [11.331, 11.527, 10.168], [3.491, 3.785, 1.296], [10.407, 6.346, 8.416], [3.1, 7.837, 13.621], [6.441, 1.428, 8.803], [4.869, 5.272, 3.967], [5.958, 7.602, 5.34], [1.032, 0.589, 9.751], [5.848, 10.149, 3.733]], "Te": [[12.299, 10.761, 2.344], [0.48, 9.671, 9.934], [3.469, 7.07, 10.508], [5.824, 12.635, 1.971], [14.439, 6.585, 8.364], [7.559, 6.581, 11.313], [3.653, 13.465, 8.999], [1.103, 5.218, 4.743], [5.962, 11.517, 6.301], [11.148, 7.6, 10.909], [2.205, 1.374, 6.759], [7.324, 2.21, 12.496], [3.191, 2.366, 11.266], [12.027, 4.376, 2.762], [13.397, 1.709, 5.09], [6.016, 0.994, 4.692], [2.691, 12.613, 5.024], [3.288, 7.996, 6.367], [8.762, 9.314, 0.898], [0.066, 10.165, 5.827], [2.893, 7.236, 1.993], [9.403, 13.07, 3.669], [11.239, 4.153, 13.432], [13.973, 13.054, 8.137], [7.443, 11.323, 9.598], [6.883, 7.463, 8.042], [8.997, 6.372, 4.903], [8.834, 12.846, 13.496], [12.488, 0.58, 0.934], [10.1, 10.57, 6.831]]}}, "structure_as_vasp_had_left_it": {"cubic_cell_side_angstrom": 14.485, "positions_angstrom": {"As": [[13.236, 9.277, 13.695], [5.439, 9.42, 13.633], [0.822, 3.764, 1.309], [4.32, 4.467, 6.598], [4.6, 1.487, 0.684], [12.022, 7.596, 4.609], [4.979, 13.131, 12.679], [6.214, 6.132, 1.312], [1.589, 13.493, 1.559], [7.663, 3.811, 8.134], [0.292, 13.383, 11.923]], "Ge": [[3.766, 0.047, 2.638], [0.397, 13.656, 3.952], [3.585, 0.651, 13.114], [4.526, 11.547, 0.078], [12.827, 5.337, 5.127], [1.166, 9.89, 13.877], [2.297, 11.21, 1.151], [13.211, 11.887, 4.541], [3.794, 11.765, 11.015], [1.51, 11.227, 11.828], [7.365, 14.057, 11.518], [1.345, 0.035, 13.826], [7.118, 0.99, 0.444], [1.887, 4.112, 7.301], [4.782, 2.073, 6.834], [5.688, 5.22, 8.534], [4.664, 5.539, 13.873], [6.296, 8.617, 1.356], [4.007, 10.148, 7.653], [11.43, 0.595, 11.489], [13.708, 7.908, 11.671], [2.071, 11.835, 7.518], [13.568, 3.49, 12.534], [5.242, 5.165, 11.114], [11.153, 12.659, 5.715], [14.44, 1.992, 14.306]], "Sb": [[5.211, 9.656, 10.051], [12.302, 8.701, 7.031], [10.211, 6.833, 2.042], [9.896, 2.39, 6.218], [8.011, 0.195, 6.644], [2.741, 10.049, 3.549], [10.196, 1.558, 13.695], [0.524, 5.741, 12.774], [1.485, 2.619, 3.625], [9.115, 10.129, 3.685], [8.501, 5.195, 0.349], [7.428, 4.021, 4.685], [11.686, 0.319, 7.337], [9.112, 10.571, 11.707], [12.584, 4.474, 7.755], [12.238, 12.774, 12.649], [1.607, 4.984, 10.156], [9.892, 14.018, 9.56], [10.723, 1.813, 3.394], [12.958, 7.005, 0.595], [8.252, 2.954, 2.14], [13.065, 2.283, 10.243], [9.048, 4.487, 10.312], [14.012, 8.476, 2.933], [11.339, 11.564, 10.12], [3.513, 3.853, 1.229], [10.45, 6.346, 8.485], [3.147, 7.919, 13.764], [6.509, 1.499, 8.799], [4.915, 5.319, 3.833], [5.973, 7.634, 5.317], [1.062, 0.522, 9.779], [5.924, 10.202, 3.807]], "Te": [[12.356, 10.721, 2.385], [0.408, 9.679, 10.04], [3.416, 7.129, 10.571], [5.836, 12.751, 2.026], [14.419, 6.573, 8.364], [7.505, 6.701, 11.304], [3.693, 13.504, 9.077], [1.063, 5.215, 4.802], [5.77, 11.644, 6.373], [11.193, 7.597, 10.993], [2.247, 1.434, 6.864], [7.307, 2.217, 12.489], [3.163, 2.403, 11.227], [12.053, 4.287, 2.794], [13.623, 1.457, 4.853], [6.025, 1.045, 4.693], [2.745, 12.821, 5.066], [3.282, 8.005, 6.371], [8.859, 9.266, 0.843], [0.127, 10.089, 5.826], [2.899, 7.418, 2.097], [9.446, 13.022, 3.694], [11.222, 4.165, 13.412], [14.178, 12.903, 8.177], [7.425, 11.372, 9.584], [6.91, 7.544, 8.022], [8.988, 6.406, 4.885], [8.854, 12.863, 13.494], [12.496, 0.565, 0.817], [10.054, 10.5, 6.805]]}}, "notes_on_the_results": {"why_null": "Values of youngs_modulus_gpa, bulk_modulus_gpa and shear_modulus_gpa that aren't known to be sound are left out."}, "run_times": ["melt and quench on a learned NEP in LAMMPS, and an anneal on PET-MAD-S 1.6, 6 runs (100 atoms): 1,056 to 1,360 s each on 4 vCPUs (AMD EPYC).", "r²SCAN+rVV10 relaxation in our DFT code, 6 runs (100 atoms): 76 to 482 s each on 8 vCPUs (AMD EPYC, Intel Xeon).", "r²SCAN optical spectrum and HSE06 levels in our DFT code, 6 runs (100 atoms): 106 to 313 s each on 16 vCPUs (AMD EPYC, Intel Xeon)."]}